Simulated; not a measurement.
{"formula": "AgCrHfSe4", "space_group": "Imma", "property": "Bader charges", "method": {"name": "r²SCAN, with Bader's analysis of the density", "program": "our DFT code", "known_error": "In our tests on over 100 crystals, our DFT code's and VASP's mean charges of an element differed by 0.01 e in the median, and by about 0.3 e at most, in perchlorates, where our DFT code's match a calculation with all the electrons."}, "notes": ["Sites are numbered by element in the order of the structure's list, and are given only where an element's atoms differ by 0.05 e or more.", "A Bader charge is not an oxidation state: in a salt it's usually smaller, and in an alloy it also counts how the atoms share the space.", "Our own script averages the atoms' charges, and gives any maximum of the density on a bond between two like atoms of a non-metal or metalloid to those atoms.", "The values leave out spin–orbit coupling.", "The remaining notes are on the crystal's structure and ground state.", "With spin–orbit coupling a gap in r²SCAN is usually too narrow, so it needn't be nearer the real one than the gap without.", "r²SCAN can choose the wrong magnetic order, or give one to a crystal that really has none."], "caution": "The crystal's structure or ground state is in some doubt; see the notes after the results.", "structure": {"cell": {"a": 7.758, "b": 7.788, "c": 10.927}, "sites": [["Ag", "4e", 0, 0.25, 0.6349], ["Cr", "4c", 0.25, 0.25, 0.25], ["Hf", "4a", 0, 0, 0], ["Se", "8h", 0, 0.0323, 0.2433], ["Se", "8i", 0.2365, 0.25, 0.0128]], "relaxed_in": "r²SCAN", "starting_structure": "a calculated one, made by putting other elements into a structure from the Materials Project or the Crystallography Open Database and relaxing it with the learned potential PET-OMat"}, "values": {"mean_charges_e": {"Ag": 0.37, "Cr": 1.28, "Hf": 2.13, "Se": -0.94}, "charges_of_unlike_sites_e": {"Se1": -0.91, "Se2": -0.98}, "mean_basin_volumes_Å3": {"Ag": 23.0, "Cr": 11.2, "Hf": 13.4, "Se": 29.4}}, "ground_state": {"method": "r²SCAN", "program": "our DFT code", "energy_above_hull_meV_per_atom": 10, "magnetic_order": "antiferromagnetic"}, "notes_on_the_results": {"notes": ["The remaining notes are on the crystal's structure and ground state.", "The ground state's band edges weren't searched for again with spin–orbit coupling, so its gap with that may be too wide.", "Without a U, the gap in r²SCAN of a compound with moments on an open d shell can be several times too narrow."]}, "run_times": {"this_property": ["Our DFT code, r²SCAN single point with Bader charges (28 atoms, 64 k-points, spin-polarised): 2.0 min on 16 vCPUs (AMD EPYC)."]}}